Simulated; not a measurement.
{"formula": "LaZnInTe3", "space_group": "Cmcm", "property": "spin–orbit splittings at the band edges", "method": {"name": "r²SCAN with spin–orbit coupling", "program": "dft", "known_error": "In our tests on 11 semiconductors with no atom heavier than tellurium, r²SCAN's split-off energies were typically 5% under the measured ones (in Carrier and Wei, arXiv:cond-mat/0403409), while its gaps are usually too narrow, and its spin splittings have had only one test against measurement (Sakano et al., arXiv:1205.3005)."}, "notes": ["The bands, and so the gap, were made self-consistent with spin–orbit coupling, with no atom moved.", "The crystal has an inversion, which with time reversal keeps every level twofold, so no band's spins are split.", "Coordinates of k are in the reciprocal axes of the conventional cell.", "The remaining notes are on the crystal's structure and ground state.", "The gap in r²SCAN+rVV10 is typically 20 to 30% too narrow, by our tests."], "structure": {"cell": {"a": 4.44, "b": 14.954, "c": 11.985}, "sites": [["La", "4a", 0, 0, 0], ["Zn", "4c", 0, 0.4656, 0.25], ["In", "4c", 0, 0.7557, 0.25], ["Te", "4c", 0, 0.0757, 0.25], ["Te", "8f", 0, 0.3575, 0.0742]], "relaxed_in": "r²SCAN+rVV10", "starting_structure": "a calculated one from the Open Quantum Materials Database"}, "values": {"r²SCAN_gap_without_the_coupling_eV": 1.29, "r²SCAN_gap_with_the_coupling_eV": 1.23, "valence_top_at": "near k = (0, 0.58, 0)", "conduction_bottom_at": "zone-boundary point k = (0, 1, 0)", "valence_spin_splitting_meV": 0, "valence_spin_splitting_coefficient_α_eV_Å": 0, "conduction_spin_splitting_meV": 0, "conduction_spin_splitting_coefficient_α_eV_Å": 0}, "ground_state": {"method": "r²SCAN+rVV10", "program": "dft", "energy_above_hull_meV_per_atom": 107, "magnetic_order": "none"}, "notes_on_the_results": {"notes": ["Without the coupling, neither edge is a threefold level that lies clear of the other bands, so no split-off energy is given."]}, "run_times": {"this_property": ["r²SCAN single point, 2 runs (12 atoms): 11 s (24 k-points) and 19 s (120 k-points) on 4 vCPUs (AMD EPYC).", "r²SCAN single point with band energies (12 atoms, 24 k-points, bands at 49 k-points): 8 s on 16 vCPUs (AMD EPYC).", "r²SCAN single point with band energies, 2 runs (12 atoms, 24 k-points): 13 s (bands at 6 k-points) and 16 s (bands at 12 k-points) on 4 vCPUs (AMD EPYC).", "r²SCAN+SOC single point with band energies (12 atoms, 24 k-points, with a search for the band edges over many further k-points): 23 s on 16 vCPUs (AMD EPYC).", "Together these used 12 vCPU-minutes."]}}